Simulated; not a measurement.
{"formula": "C8H24Cl2N2Si4", "space_group": "P2_1/c", "property": "electric field gradients and quadrupole couplings", "method": {"name": "r²SCAN+rVV10", "program": "dft", "known_error": "In our tests on 74 crystals, 83 quadrupole couplings of various elements lay typically 10% from the measured ones, and within 25% four times in five, though small ones can be far off."}, "notes": ["The gradients are for atoms at rest. Vzz is the tensor's principal value of largest size. A coupling is the size of eQVzz/h, for the isotope's tabulated quadrupole moment Q (Stone, IAEA, INDC(NDS)-0833, 2021). A site's number counts its element's sites in the structure's order.", "Our tests had no ²H, and no ¹⁴N in a molecule. Where water or a CH₃, NH₃ or NH₄ group turns, a measured coupling is an average, and can be far smaller.", "The remaining notes are on the crystal's structure and ground state.", "In a crystal of molecules, the gap in r²SCAN+rVV10 was typically 35 to 45% narrower than by G₀W₀ in our tests."], "caution": "The crystal's structure or ground state is in some doubt; see the notes after the results.", "values": {"sites": {"N": {"Vzz_1e21_V_per_m2": -3.69, "asymmetry": 0.01, "isotope": "14N", "quadrupole_coupling_size_MHz": 1.82, "highest_NQR_line_MHz": 1.37}, "H1": {"Vzz_1e21_V_per_m2": 2.86, "asymmetry": 0.03, "isotope": "2H", "quadrupole_coupling_size_MHz": 0.198, "highest_NQR_line_MHz": 0.15}, "H2": {"Vzz_1e21_V_per_m2": 2.85, "asymmetry": 0.02, "isotope": "2H", "quadrupole_coupling_size_MHz": 0.197, "highest_NQR_line_MHz": 0.149}, "H3": {"Vzz_1e21_V_per_m2": 2.88, "asymmetry": 0.02, "isotope": "2H", "quadrupole_coupling_size_MHz": 0.199, "highest_NQR_line_MHz": 0.151}, "H4": {"Vzz_1e21_V_per_m2": 2.85, "asymmetry": 0.02, "isotope": "2H", "quadrupole_coupling_size_MHz": 0.197, "highest_NQR_line_MHz": 0.149}, "H5": {"Vzz_1e21_V_per_m2": 2.87, "asymmetry": 0.02, "isotope": "2H", "quadrupole_coupling_size_MHz": 0.198, "highest_NQR_line_MHz": 0.15}, "H6": {"Vzz_1e21_V_per_m2": 2.86, "asymmetry": 0.03, "isotope": "2H", "quadrupole_coupling_size_MHz": 0.197, "highest_NQR_line_MHz": 0.149}, "H7": {"Vzz_1e21_V_per_m2": 2.86, "asymmetry": 0.03, "isotope": "2H", "quadrupole_coupling_size_MHz": 0.198, "highest_NQR_line_MHz": 0.15}, "H8": {"Vzz_1e21_V_per_m2": 2.82, "asymmetry": 0.02, "isotope": "2H", "quadrupole_coupling_size_MHz": 0.195, "highest_NQR_line_MHz": 0.147}, "H9": {"Vzz_1e21_V_per_m2": 2.86, "asymmetry": 0.02, "isotope": "2H", "quadrupole_coupling_size_MHz": 0.198, "highest_NQR_line_MHz": 0.149}, "H10": {"Vzz_1e21_V_per_m2": 2.88, "asymmetry": 0.02, "isotope": "2H", "quadrupole_coupling_size_MHz": 0.199, "highest_NQR_line_MHz": 0.15}, "H11": {"Vzz_1e21_V_per_m2": 2.85, "asymmetry": 0.02, "isotope": "2H", "quadrupole_coupling_size_MHz": 0.197, "highest_NQR_line_MHz": 0.149}, "H12": {"Vzz_1e21_V_per_m2": 2.83, "asymmetry": 0.02, "isotope": "2H", "quadrupole_coupling_size_MHz": 0.196, "highest_NQR_line_MHz": 0.148}, "Si1": {"Vzz_1e21_V_per_m2": 4.98, "asymmetry": 0.5}, "Si2": {"Vzz_1e21_V_per_m2": 7.33, "asymmetry": 0.38}, "C1": {"Vzz_1e21_V_per_m2": -1.16, "asymmetry": 0.05}, "C2": {"Vzz_1e21_V_per_m2": -1.19, "asymmetry": 0.24}, "C3": {"Vzz_1e21_V_per_m2": -0.95, "asymmetry": 0.22}, "C4": {"Vzz_1e21_V_per_m2": -0.95, "asymmetry": 0.17}, "Cl": {"Vzz_1e21_V_per_m2": 16.1, "asymmetry": 0.01, "Vzz_axis": "towards a neighbouring Si", "isotope": "35Cl", "quadrupole_coupling_size_MHz": 31.9, "highest_NQR_line_MHz": 15.9}}}, "structure": {"cell": {"a": 6.179, "b": 13.16, "c": 11.463, "beta": 113.13}, "sites": [["N", "4e", 0.1587, 0.0057, 0.1062], ["H", "4e", 0.0169, 0.7464, 0.6204], ["H", "4e", 0.236, 0.2641, 0.5206], ["H", "4e", 0.2063, 0.1576, 0.8897], ["H", "4e", 0.1389, 0.7008, 0.3526], ["H", "4e", 0.3601, 0.1913, 0.2958], ["H", "4e", 0.3344, 0.5962, 0.4061], ["H", "4e", 0.3641, 0.7028, 0.5059], ["H", "4e", 0.3817, 0.1051, 0.5846], ["H", "4e", 0.3735, 0.1117, 0.7363], ["H", "4e", 0.4047, 0.6781, 0.7948], ["H", "4e", 0.3907, 0.6369, 0.2208], ["H", "4e", 0.4261, 0.625, 0.0758], ["Si", "4e", 0.0344, 0.5934, 0.4984], ["Si", "4e", 0.3183, 0.0055, 0.2652], ["C", "4e", 0.1107, 0.1923, 0.9419], ["C", "4e", 0.2375, 0.6535, 0.435], ["C", "4e", 0.4798, 0.1263, 0.3212], ["C", "4e", 0.4913, 0.1084, 0.6859], ["Cl", "4e", 0.0865, 0.5053, 0.8597]], "relaxed_in": "r²SCAN+rVV10", "starting_structure": "a measured one from the Crystallography Open Database"}, "ground_state": {"method": "r²SCAN+rVV10", "program": "dft", "energy_above_hull_meV_per_atom": 29, "magnetic_order": "none"}, "notes_on_the_results": {"notes": ["Among the atoms of Cl, Vzz lies along 2 different directions.", "By Löwdin's projections, Cl's p orbital along the axis of Vzz holds 1.61 electrons, and the two across it 1.93 each on average. These counts move charge from anions to cations, so they compare only between sites with like neighbours, and to about 0.03 electron. In our tests such counts followed large changes of a gradient, but not always those of about 10%.", "The remaining notes are on the crystal's structure and ground state.", "The crystal's relaxation moved far from the starting structure.", "Its volume ends 6% smaller than in the measured structure from which it began. The calculation leaves out thermal and zero-point expansion."]}, "run_times": {"this_property": ["r²SCAN+rVV10 single point with electric field gradients (80 atoms, 48 k-points): 37 s on 16 vCPUs (Intel Xeon).", "r²SCAN+rVV10 single point (80 atoms, 48 k-points): 48 s on 16 vCPUs (Intel Xeon).", "Together these used 23 vCPU-minutes."]}}